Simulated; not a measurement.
{"formula": "MnWO4", "space_group": "P2/c", "property": "the optical frequencies, with the atoms that move in each", "method": {"name": "lattice dynamics at Γ, starting from the crystal as relaxed in revTPSS", "program": "VASP 6.6.1", "run_in": "revTPSS", "as_run": ["VASP calculated the vibrations at Γ from displacements in revTPSS, for the relaxed crystal, in its magnetic order."], "in_general": "The harmonic frequencies at the zone centre of the primitive cell are calculated in the ground state's own method and magnetic order, for a metal or an insulator. They leave out the longitudinal shift, anharmonicity and the rest of the zone, so they can't show that a crystal is stable. Against 15 or more crystals' measurements, r²SCAN's and HSE06's highest frequency was typically 2 or 3% off, more if soft. Our DFT code gives the force constants, or VASP the forces on displaced atoms, from which our own scripts take them. The scripts impose the crystal's symmetry and the acoustic sum rule, and find the modes."}, "structure": {"cell": {"a": 4.765, "b": 5.736, "c": 4.99, "beta": 91.15}, "sites": [["Mn", "2e", 0, 0.1772, 0.25], ["W", "2f", 0.5, 0.6783, 0.25], ["O", "4g", 0.2433, 0.124, 0.6009], ["O", "4g", 0.2849, 0.3945, 0.0615]], "relaxed_in": "revTPSS", "starting_structure": "a measured one from the Crystallography Open Database"}, "values": {"lowest_optical_vibration_at_Γ_in_cm⁻¹": 94, "highest_vibration_at_Γ_without_the_longitudinal_shift_in_cm⁻¹": 795}, "notes_on_the_results": {"notes": ["VASP calculated the vibrations at Γ from displacements in revTPSS, for the relaxed crystal, in its magnetic order.", "Optical vibrations at Γ in cm⁻¹, each with the element that has the largest share of its kinetic energy: 94 (83% W), 125 (59% W), 154 (49% O), 160 (54% Mn), 172 (82% O), 178 (80% Mn), 180 (68% Mn), 195 (66% Mn), 214 (65% Mn), 234 (84% O), 265 (97% O), 265 (67% O), 277 (51% O), 290 (60% O), 296 (65% O), 304 (97% O), 326 (89% O), 329 (98% O), 363 (90% O), 386 (97% O), 412 (99% O), 441 (97% O), 461 (96% O), 488 (99% O), 525 (99% O), 526 (89% O), 631 (97% O), 631 (95% O), 662 (97% O), 719 (90% O), 738 (92% O), 793 (99% O), 795 (96% O). In a polar crystal these are the transverse frequencies.", "Each element's frequency in cm⁻¹, if one of its atoms moved in every primitive cell, all in step, with the other atoms held, as a root mean square over sites and directions: Mn 201, W 240 and O 484. The root mean square of all the frequencies at Γ, with the three acoustic ones as zero, is 415 cm⁻¹."]}, "run_times": {"this_calculation": ["VASP, revTPSS forces in one displaced cell for Γ phonons, 18 runs (24 atoms, 90 k-points, spin-polarised): 19 to 40 min each on 16 vCPUs, summing to 8.4 h."]}}